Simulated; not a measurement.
{"formula": "BaAgAuSe2", "space_group": "Cmme", "property": "relaxed structure and formation energy", "method": {"name": "r²SCAN+rVV10", "program": "dft", "known_error": "On compounds with a large volume per atom in our tests, it missed measured formation enthalpies by 0.06 eV per atom and volumes by 1.7% on average. Its competing phases and elements may have used any of our builds. Put on one zero, their energies agreed within 0.13 meV per atom in nine of ten, but about one magnetic run in fifty ended in another state."}, "notes": ["A learned potential took the relaxation's first steps, and DFT finished it. No distortion of lower symmetry was looked for, except any that an order of spins or orbitals brings, so the crystal may be unstable against one.", "The values with spin–orbit coupling rest on a further run, with no atom moved. All the others leave it out.", "The hull is built from a list of measured and predicted phases of these elements, in the same method. Most of those were relaxed by a learned potential and then loosely by DFT, which in a few left the potential's cell as it was.", "In our tests the cohesive energies of 22 transition metals missed by 0.4 eV per atom on average, and a compound carries its elements' errors in proportion.", "The formation energy is relative to fcc Ag, bcc Ba, fcc Au and trigonal Se.", "Our list of phases has no other structure of this formula, so none was compared.", "r²SCAN+rVV10 puts Cu's and Ag's filled d levels too high, so such a compound's gap is typically 0.6 to 1.1 eV too narrow, and can close."], "structure": {"cell": {"a": 6.044, "b": 14.517, "c": 5.725}, "sites": [["Ag", "4a", 0.25, 0, 0], ["Ba", "4g", 0, 0.25, 0.2568], ["Au", "4d", 0, 0, 0.5], ["Se", "8m", 0, 0.134, 0.7598]], "relaxed_in": "r²SCAN+rVV10", "before_relaxation": {"source": "a calculated one from the Alexandria database", "space_group": "Cmme", "cell": {"a": 6.165, "b": 14.511, "c": 5.883}, "sites": [["Ag", "4a", 0.25, 0, 0], ["Ba", "4g", 0, 0.25, 0.2571], ["Au", "4d", 0, 0, 0.5], ["Se", "8m", 0, 0.1343, 0.7606]]}}, "values": {"formation_energy_eV_per_atom": -1.003, "energy_above_hull_meV_per_atom": 20, "cohesive_energy_eV_per_atom": 3.93, "band_gap_eV": 0.91, "gap_is_direct": false, "least_direct_gap_eV": 1.03, "density_g_per_cm3": 7.93, "volume_Å3_per_atom": 25.12, "magnetic_order": "none", "formation_energy_with_spin_orbit_eV_per_atom": -0.995, "band_gap_with_spin_orbit_eV": 0.85, "least_direct_gap_with_spin_orbit_eV": 0.96, "dimensions_of_bonding": 3, "is_polar": false, "nearest_neighbours_Å": {"Au–Se": 2.45, "Ag–Se": 2.82, "Ba–Se": 3.31}, "neighbours": {"Ag": "4 Se at 2.82 Å, 2 Ag at 3.02 Å and 4 Au at 3.24 Å [AgSe₄ tetrahedron, angles 93 to 122°]", "Ba": "8 Se (2 at 3.31, 2 at 3.34 and 4 at 3.46 Å) [BaSe₈ cube]", "Au": "2 Se at 2.45 Å (180° apart), 2 Au at 3.02 Å and 4 Ag at 3.24 Å", "Se": "1 Au at 2.45 Å, 2 Ag at 2.82 Å and 4 Ba (1 at 3.31, 1 at 3.34 and 2 at 3.46 Å)"}, "shortest_distances_of_other_pairs_Å": {"Ba–Au": 3.89}, "lowest_mixture_of_other_formulas": [{"formula": "BaSe", "space_group": "Fm-3m", "share_of_atoms": 0.4, "formation_energy_eV_per_atom": -2.395, "structure_is_from": "the Materials Project"}, {"formula": "Ag3AuSe2", "space_group": "I4_132", "share_of_atoms": 0.36, "formation_energy_eV_per_atom": -0.129, "structure_is_from": "the Materials Project"}, {"formula": "AuSe", "space_group": "C2/m", "share_of_atoms": 0.16, "formation_energy_eV_per_atom": -0.088, "structure_is_from": "the Materials Project"}, {"formula": "AgAu3", "space_group": "Pm-3m", "share_of_atoms": 0.08, "formation_energy_eV_per_atom": -0.059, "structure_is_from": "the Materials Project"}], "energy_above_that_mixture_meV_per_atom": 20}, "notes_on_the_results": {"notes": ["Through its 4 Se, Ag shares edges with 2 Ag and 4 Ba, and corners with 8 Ba. Through its 8 Se, Ba shares faces with 4 Ba, edges with 4 Ag and 4 Ba, and corners with 8 Ag. That count leaves out Au.", "No moments survive from a start with parallel spins.", "The band gap is indirect, from the zone-boundary point k = (0, 0, 0.5) to a point near k = (0.4, 1, 0.42). The least direct gap lies at the zone-boundary point k = (0, 0, 0.5). Here k is in the reciprocal axes of the conventional cell."]}, "run_times": {"relaxation_and_ground_state": ["The learned potential PET-MAD, first guess at the structure, which DFT may not use (10 atoms): 10 s on 4 vCPUs (AMD EPYC).", "r²SCAN+rVV10 single point, 3 runs (10 atoms): from 13 s (48 k-points) to 21 s (160 k-points) on 4 vCPUs (AMD EPYC), summing to 48 s.", "r²SCAN+rVV10 relaxation (10 atoms, 36 k-points, 5 steps): 16 s on 4 vCPUs (AMD EPYC).", "r²SCAN+rVV10 single point with band energies (10 atoms, 90 k-points, bands at 106 k-points): 19 s on 16 vCPUs (AMD EPYC).", "r²SCAN+rVV10 single point with band energies, 2 runs (10 atoms, 90 k-points): 18 s (bands at 17 k-points) and 21 s (bands at 30 k-points) on 4 vCPUs (AMD EPYC).", "r²SCAN+rVV10+SOC single point with band energies (10 atoms, 48 k-points, bands at 9 k-points): 8 s on 16 vCPUs (AMD EPYC).", "Together these used 15 vCPU-minutes."]}}